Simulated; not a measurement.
{"formula": "Mn2Sb2O7", "space_group": "P3_121", "property": "Bader charges", "method": {"name": "r²SCAN+U (U = 1.7 eV on Mn), with Bader's analysis of the density", "program": "our DFT code", "known_error": "In our tests on over 100 crystals, our DFT code's and VASP's mean charges of an element differed by 0.01 e in the median, and by about 0.3 e at most, in perchlorates, where our DFT code's match a calculation with all the electrons."}, "notes": ["Sites are numbered by element in the order of the structure's list, and are given only where an element's atoms differ by 0.05 e or more.", "A Bader charge is not an oxidation state: in a salt it's usually smaller, and in an alloy it also counts how the atoms share the space.", "Our own script averages the atoms' charges, and gives any maximum of the density on a bond between two like atoms of a non-metal or metalloid to those atoms.", "The values leave out spin–orbit coupling.", "The remaining notes are on the crystal's structure and ground state.", "In our tests on oxides of divalent Mn or Ni, the gap in r²SCAN with a U was mostly too narrow, by up to 1.8 eV.", "r²SCAN+U can choose the wrong magnetic order, or give one to a crystal that really has none."], "caution": "The crystal's structure or ground state is in some doubt; see the notes after the results.", "structure": {"cell": {"a": 7.237, "c": 17.362}, "sites": [["Mn", "3a", 0.132, 0, "1/3"], ["Mn", "3b", 0.1816, 0, "5/6"], ["Mn", "6c", 0.1244, 0.4873, 0.3302], ["Sb", "3a", 0.6874, 0, "1/3"], ["Sb", "3b", 0.6664, 0, "5/6"], ["Sb", "6c", 0.1635, 0.5002, 0.8293], ["O", "6c", 0.031, 0.2286, 0.5298], ["O", "6c", 0.0373, 0.1848, 0.0545], ["O", "6c", 0.0558, 0.6126, 0.4645], ["O", "6c", 0.0589, 0.6896, 0.0535], ["O", "6c", 0.1529, 0.5605, 0.72], ["O", "6c", 0.1751, 0.435, 0.9374], ["O", "6c", 0.1974, 0.5544, 0.1905]], "relaxed_in": "r²SCAN+U (U = 1.7 eV on Mn)", "starting_structure": "a measured one from the Crystallography Open Database"}, "values": {"mean_charges_e": {"Mn": 1.57, "Sb": 3.12, "O": -1.34}, "charges_of_unlike_sites_e": {"Sb1": 3.11, "Sb2": 3.05, "Sb3": 3.15}, "mean_basin_volumes_Å3": {"Mn": 11.2, "Sb": 8.8, "O": 13.1}}, "ground_state": {"method": "r²SCAN+U", "program": "our DFT code", "energy_above_hull_meV_per_atom": 21, "magnetic_order": "ferrimagnetic", "kind_of_order_is_decided_in_this_method": false}, "notes_on_the_results": {"notes": ["The remaining notes are on the crystal's structure and ground state.", "The magnetic order is undecided, since the lowest states are too close to rank with confidence.", "The gap depends on the order: in r²SCAN+U and on the same k-points, another state, with a net moment of 5.0 μB per formula unit, has a gap that is 0.08 eV narrower."]}, "run_times": {"this_property": ["Our DFT code, r²SCAN+U single point with Bader charges (66 atoms, 72 k-points, spin-polarised): 4.9 min on 16 vCPUs (AMD EPYC)."]}}